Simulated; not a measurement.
{"formula": "CuRh2S4", "space_group": "Fd-3m", "property": "relaxed structure and ground state", "method": {"name": "HSEsol", "program": "dft", "in_general": "The crystal is relaxed with density functional theory in a plane-wave PAW code, using HSEsol, a hybrid of PBEsol with a quarter of exact exchange at short range, with spin. DFT starts from a learned potential's guess (PET-MAD or PET-OMat) where that lies near the starting structure, and from the starting structure too where the guess goes far. A few collinear magnetic orders are tried wherever a moment survives, and the relaxation keeps the starting symmetry unless such an order lowers it. All this is at 0 K, for perfectly ordered crystals, without zero-point energy, spin–orbit coupling, a Hubbard U or long-range dispersion forces. Here r²SCAN relaxes each crystal first and searches its magnetic orders. HSEsol then relaxes it again on a coarser k-mesh, and its energy is corrected to the usual mesh by the change that r²SCAN shows between the two. In HSE06, where we tested it, that leaves an error of about 2 meV per atom in an insulator, and up to 20 in a metal. Where both functionals give a crystal no moments and a gap of over 0.15 eV, and r²SCAN shows that the coarser mesh displaces its structure, that is corrected in the same way.", "caveats": ["HSEsol keeps HSE06's screening length, which HSE06's authors chose partly by its agreement with 13 solids' measured band gaps."]}, "notes": ["HSEsol began from r²SCAN's result, and ran on a coarser k-mesh. Its energy is corrected to the usual mesh by the change that r²SCAN shows between the two, which in a metal leaves it uncertain by 5 to 20 meV per atom."], "values": {"volume_Å3_per_atom": 16.33, "density_g_per_cm3": 5.78, "formation_energy_eV_per_atom": -0.661, "band_gap_eV": 0.0, "magnetic_order": "ferromagnetic", "net_spin_moment_μB_per_formula_unit": 0.71, "largest_atomic_spin_moment_μB": 0.1}, "structure": {"origin_choice": 2, "cell": {"a": 9.706}, "sites": [["Cu", "8a", 0.125, 0.125, 0.125], ["Rh", "16d", 0.5, 0.5, 0.5], ["S", "32e", 0.2597, 0.2597, 0.2597]], "relaxed_in": "HSEsol", "starting_structure": "a measured one from the Crystallography Open Database", "before_relaxation": {"space_group": "Fd-3m", "origin_choice": 2, "cell": {"a": 9.791}, "sites": [["Cu", "8a", 0.125, 0.125, 0.125], ["Rh", "16d", 0.5, 0.5, 0.5], ["S", "32e", 0.259, 0.259, 0.259]]}}, "measured": ["Measured at an unlisted temperature: a = 9.791 Å (Riedel et al., Journal of Solid State Chemistry, 1981; COD 9012150). The relaxed volume is 2.6% smaller. In the measured cell, the relaxed fractional coordinates put every atom within 0.02 Å of its measured place."], "notes_on_the_results": {"notes": ["Relaxed CuRh₂S₄: space group Fd-3m, 14 atoms in the primitive cell, 16.33 Å³ per atom, 5.78 g/cm³", "Neighbours: Cu has 4 S at 2.26 Å [CuS₄ tetrahedron]. Rh has 6 S at 2.34 Å [RhS₆ octahedron, angles 85 to 95°]. S has 1 Cu at 2.26 Å and 3 Rh at 2.34 Å. The shortest Rh–Rh distance is 3.43 Å.", "Formation energy: −0.661 eV per atom, from fcc Cu (space group Fm-3m), fcc Rh (space group Fm-3m) and orthorhombic S₈ (space group Fddd).", "Magnetism: ferromagnetic, with a net moment of 0.71 μB per formula unit (μ₀M = 0.072 T). The moments within atomic spheres, whose radii are about 0.4 of each atom's shortest bond and so grow with it, are Cu 0.10, Rh 0.06, S 0.09 μB. r²SCAN gives smaller moments or none. These came from a start with parallel high spins in HSEsol, which ended 5 meV per atom below its run from r²SCAN's state, before any atom moved. Opposed spins of that size weren't tried, so they may lie lower.", "r²SCAN had relaxed the crystal to 16.83 Å³ per atom.", "Band gap (HSEsol): none, so it is a metal."]}, "run_times": {"this_calculation": ["r²SCAN single point, 13 runs (14 atoms): from 4 s (5×5×5 k-mesh, light settings) to 17 s (5×5×5 k-mesh, spin-polarised, light settings) on 4 vCPUs, summing to 2.4 min.", "r²SCAN single point, 2 runs (spin-polarised, light settings): 7 s (14 atoms, 5×5×5 k-mesh) and 16 s (28 atoms, 108 k-points) on 16 vCPUs (Intel Xeon).", "r²SCAN single point (28 atoms, 108 k-points, spin-polarised, light settings): 3 s on one H100 GPU.", "r²SCAN relaxation (14 atoms, 6×6×6 k-mesh, 4 steps): 22 s on 4 vCPUs (Intel Xeon Platinum 8259CL).", "HSEsol single point, 4 runs (14 atoms, 4×4×4 k-mesh): from 66 s to 3.4 min (spin-polarised) on 16 vCPUs, summing to 7.6 min.", "PBEsol+U single point (14 atoms, 16 k-points, spin-polarised): 7 s on 4 vCPUs (Intel Xeon Platinum 8124M).", "HSEsol relaxation, 2 runs (14 atoms, 4×4×4 k-mesh, 4 steps): 2.6 min and 3.4 min (spin-polarised) on 16 vCPUs.", "Together these used 3.9 vCPU-hours and 3 s of an H100."]}}